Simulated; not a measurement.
{"formula": "MgFe2O4", "space_group": "Fd-3m", "property": "Bader charges", "method": {"name": "r²SCAN+U (U = 2.5 eV on Fe), with Bader's analysis of the density", "program": "our DFT code", "known_error": "In our tests on over 100 crystals, our DFT code's and VASP's mean charges of an element differed by 0.01 e in the median, and by about 0.3 e at most, in perchlorates, where our DFT code's match a calculation with all the electrons."}, "notes": ["A Bader charge is not an oxidation state: in a salt it's usually smaller, and in an alloy it also counts how the atoms share the space.", "Our own script averages the atoms' charges, and gives any maximum of the density on a bond between two like atoms of a non-metal or metalloid to those atoms.", "The remaining notes are on the crystal's structure and ground state.", "A real form can lie above another if it is made at high pressure or temperature. DFT can also misrank two forms, as r²SCAN puts rutile above anatase, and hcp Co above bcc.", "In our tests on oxides, the gap in r²SCAN with a U missed measured ones by 0.5 eV on average, and was about as often too wide as too narrow.", "r²SCAN+U can choose the wrong magnetic order, or give one to a crystal that really has none."], "structure": {"origin_choice": 2, "cell": {"a": 8.468}, "sites": [["Mg", "8a", 0.125, 0.125, 0.125], ["Fe", "16d", 0.5, 0.5, 0.5], ["O", "32e", 0.26, 0.26, 0.26]], "relaxed_in": "r²SCAN+U (U = 2.5 eV on Fe)", "starting_structure": "a calculated one from the Materials Project"}, "values": {"mean_charges_e": {"Mg": 1.75, "Fe": 1.92, "O": -1.4}, "mean_basin_volumes_Å3": {"Mg": 5.3, "Fe": 7.5, "O": 13.9}}, "ground_state": {"method": "r²SCAN+U", "program": "our DFT code", "energy_above_hull_meV_per_atom": 44, "magnetic_order": "antiferromagnetic"}, "notes_on_the_results": {"notes": ["The remaining notes are on the crystal's structure and ground state.", "The crystal lies 44 meV per atom above another structure of this formula, one from the Materials Project in space group P4_122."]}, "run_times": {"this_property": ["Our DFT code, r²SCAN+U single point with Bader charges (28 atoms, 216 k-points, spin-polarised): 53 s on 16 vCPUs (AMD EPYC)."]}}